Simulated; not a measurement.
{"material": "amorphous La₀.₇Al₀.₃O₁.₅ on monolayer WS₂", "family": "amorphous insulators on monolayer channels", "design": {"channel": "WS2", "host": "La", "guest": "Al", "share": 0.3, "nitrogen": 0}, "what": "one periodic stack of amorphous La₀.₇Al₀.₃O₁.₅ and monolayer WS₂, with two interfaces", "formula": "Al13La31W12H8O70S24", "method": "A stack is periodic, with one perfect trigonal prismatic sheet of 12 formula units between the two faces of a film of the insulator. The film was melted and quenched alone by the learned potential PET-MAD, with every mass set to 25 u, and four hydrogens on each face, which extra anions balance (two H₂O in an oxide). Restraints kept it within 21 Å, the anions apart, and each hydrogen on an anion near its face. That potential, with D3's dispersion, laid the sheet on the film and set the stack's height. Then r²SCAN+rVV10 relaxed its atoms for up to about eight steps at Γ, and r²SCAN at one other k-point lined up the sheet and the film's middle by the potentials at their atoms. The insulator's edges are medians over 6 cells of the glass alone, which PET-MAD quenched and r²SCAN relaxed. They are from PBE0 with 1/ε∞ of exact exchange, in one snapshot of PET-MAD's zero-point and 300 K vibrations. The sheet is cut from the 2H crystal, as r²SCAN+rVV10 relaxes that. Its edges are the free sheet's in HSE06, each moved as spin–orbit coupling moves r²SCAN's. The code is our DFT code, but for the crystal, the spin–orbit shifts and the glass's ε∞, which are VASP's.", "check_against_measurements": {"summary": "This method failed its check, against 20 barriers for holes by photoemission on MoS₂ and WS₂ of one or more layers. A change of insulator was 1.31 eV off (root mean square), where 0.5 was allowed and predicting no change gives 1.28. The values were 1.0 eV off, and the worst, one each of TiO₂ and ZnO, 2.5 eV. Three changes of channel on silica were 0.95 eV off, against 0.57. Six conduction edges by internal photoemission were from 0.4 eV too low to 1.4 eV too high. These figures are from before hydrogen was tethered to the anions in the melt. The channel's gap, which the barrier for electrons subtracts, is unchecked, as are the density, the permittivity and the bonds.", "properties": {}}, "caveats": ["The barriers rest on the dipoles of the film's faces, which the potential and the assumed amount of hydrogen set, and the standard errors leave that out. The potential feels no long-range field, and nothing keeps a film unpolarised. So a stack's barriers are for the film's middle, between faces whose own can differ by 2 eV. An insulator that is grown on a sheet may meet it quite differently, and its screening of the sheet's gap isn't included.", "A stack has a gap if r²SCAN gives it over 0.3 eV at its one k-point. The others are averaged in, and the mean is unsound if they are the majority.", "By our own rule, a cell is partly crystallised if its cations' strongest Bragg peak is over half a perfect crystal's. Glassy ones have 0.15 to 0.4 of it, and some lie between.", "The hybrid's gaps of these glasses can miss those of real films by about 2 eV either way. Silica's is 9.9 eV against a measured 8.9 (Afanas'ev and Stesmans, 2000).", "The quick quench leaves defects in some films, such as molecules of water, or silicon with under four anions."], "this_stack": {"electron_barrier_ev": 3.036, "hole_barrier_ev": 0.381, "r2scan_gap_at_one_k_point_ev": 1.668}, "mean_of_all_stacks": {"electron_barrier_ev": 3.271, "hole_barrier_ev": 0.147, "percent_with_a_gap": 100.0}, "partly_crystallised": false, "strongest_bragg_peak_of_the_cations": 0.233, "closest_pair_across_without_hydrogen": {"atoms": "S–O", "angstrom": 2.87}, "hydrogens_on_no_anion": 0, "oxygens_with_two_or_more_hydrogens": 0, "quench_ps": 15.9, "structure_from_learned_potential": {"lattice_angstrom": [[10.97, 0.0, 0.0], [-5.485, 9.5, 0.0], [0.0, 0.0, 25.41]], "sites_fractional": [["W", 0.2022, 0.6744, 0.0579], ["S", 0.8696, 0.3419, 0.9965], ["S", 0.8668, 0.3404, 0.1199], ["W", 0.3691, 0.01, 0.0578], ["S", 0.035, 0.6751, 0.997], ["S", 0.0372, 0.675, 0.1191], ["W", 0.202, 0.1753, 0.0595], ["S", 0.8683, 0.8412, 0.9978], ["S", 0.8702, 0.8422, 0.121], ["W", 0.3677, 0.5075, 0.0601], ["S", 0.0355, 0.1741, 0.9978], ["S", 0.0343, 0.1741, 0.1208], ["W", 0.5366, 0.8424, 0.0579], ["S", 0.2007, 0.5051, 0.998], ["S", 0.2004, 0.5092, 0.1205], ["W", 0.535, 0.3414, 0.0592], ["S", 0.2011, 0.0095, 0.9972], ["S", 0.203, 0.0077, 0.1202], ["W", 0.7041, 0.6751, 0.0598], ["S", 0.369, 0.3437, 0.9991], ["S", 0.3684, 0.3416, 0.1216], ["W", 0.8682, 0.0077, 0.0592], ["S", 0.537, 0.6725, 0.9988], ["S", 0.5355, 0.6764, 0.1203], ["W", 0.7007, 0.1745, 0.0577], ["S", 0.3687, 0.8426, 0.9966], ["S", 0.3704, 0.8431, 0.1177], ["W", 0.8689, 0.5075, 0.0584], ["S", 0.534, 0.1764, 0.9961], ["S", 0.5352, 0.1743, 0.1198], ["W", 0.0358, 0.8421, 0.0587], ["S", 0.7016, 0.5085, 0.9978], ["S", 0.7036, 0.5069, 0.1201], ["W", 0.034, 0.3401, 0.0592], ["S", 0.7028, 0.0074, 0.9965], ["S", 0.7005, 0.009, 0.1198], ["O", 0.7452, 0.4108, 0.4194], ["La", 0.1008, 0.5836, 0.8791], ["O", 0.365, 0.6361, 0.4096], ["La", 0.808, 0.205, 0.5173], ["O", 0.5302, 0.9927, 0.2825], ["La", 0.6652, 0.2661, 0.6376], ["La", 0.2203, 0.0088, 0.6317], ["O", 0.9453, 0.8583, 0.4745], ["O", 0.7514, 0.9437, 0.2426], ["O", 0.0608, 0.7443, 0.6578], ["La", 0.5633, 0.9919, 0.3766], ["O", 0.4168, 0.4576, 0.3473], ["O", 0.0782, 0.6933, 0.4672], ["O", 0.8702, 0.353, 0.836], ["O", 0.1029, 0.0474, 0.2435], ["O", 0.1627, 0.47, 0.5291], ["O", 0.5326, 0.6636, 0.8037], ["La", 0.7891, 0.5058, 0.7893], ["La", 0.4493, 0.3487, 0.7154], ["O", 0.3705, 0.6647, 0.9013], ["La", 0.8028, 0.1783, 0.264], ["O", 0.2504, 0.9972, 0.4642], ["O", 0.3143, 0.0857, 0.7451], ["Al", 0.1581, 0.3065, 0.5179], ["O", 0.513, 0.0293, 0.7808], ["O", 0.7615, 0.1244, 0.6642], ["Al", 0.0971, 0.8551, 0.4921], ["La", 0.4422, 0.8105, 0.8229], ["La", 0.908, 0.6787, 0.3933], ["La", 0.582, 0.8944, 0.6417], ["La", 0.0796, 0.6023, 0.2781], ["O", 0.7349, 0.3594, 0.2507], ["La", 0.8854, 0.8369, 0.2679], ["La", 0.7647, 0.1597, 0.7604], ["La", 0.9899, 0.101, 0.4066], ["Al", 0.4119, 0.6147, 0.3458], ["O", 0.232, 0.5498, 0.8216], ["O", 0.7219, 0.216, 0.3474], ["O", 0.9974, 0.9838, 0.6626], ["O", 0.2369, 0.2216, 0.6678], ["O", 0.9528, 0.6654, 0.8549], ["O", 0.6392, 0.9884, 0.5534], ["O", 0.0083, 0.5468, 0.7448], ["O", 0.5893, 0.1299, 0.466], ["Al", 0.3025, 0.0939, 0.4059], ["La", 0.096, 0.0862, 0.7534], ["Al", 0.5838, 0.6763, 0.7385], ["La", 0.2092, 0.2859, 0.2941], ["O", 0.6947, 0.0032, 0.8393], ["O", 0.2971, 0.2379, 0.8941], ["O", 0.3858, 0.2328, 0.2757], ["O", 0.6839, 0.764, 0.6042], ["Al", 0.7035, 0.8015, 0.3857], ["O", 0.1541, 0.4577, 0.6416], ["O", 0.8655, 0.3685, 0.584], ["O", 0.2689, 0.7972, 0.2275], ["Al", 0.8468, 0.3455, 0.3883], ["O", 0.4541, 0.2633, 0.4149], ["O", 0.1863, 0.1159, 0.3645], ["La", 0.3949, 0.5504, 0.599], ["Al", 0.7712, 0.5317, 0.2449], ["La", 0.005, 0.2035, 0.6381], ["La", 0.1414, 0.5285, 0.4403], ["O", 0.4276, 0.1348, 0.5725], ["O", 0.9778, 0.1911, 0.3276], ["O", 0.9192, 0.2861, 0.4363], ["O", 0.0247, 0.8086, 0.7602], ["La", 0.8338, 0.7558, 0.6649], ["Al", 0.0787, 0.8298, 0.8282], ["La", 0.097, 0.6, 0.5895], ["O", 0.3111, 0.6151, 0.2932], ["O", 0.6903, 0.8469, 0.7145], ["O", 0.3752, 0.0151, 0.3665], ["Al", 0.0979, 0.7218, 0.7237], ["O", 0.1873, 0.3142, 0.4499], ["La", 0.3894, 0.4602, 0.8519], ["O", 0.3109, 0.3253, 0.5487], ["O", 0.128, 0.0067, 0.837], ["O", 0.9909, 0.5025, 0.3644], ["O", 0.5762, 0.7747, 0.3373], ["O", 0.5019, 0.6274, 0.518], ["O", 0.6819, 0.5889, 0.729], ["Al", 0.3924, 0.983, 0.7293], ["O", 0.9961, 0.2287, 0.7336], ["O", 0.5749, 0.3774, 0.5091], ["O", 0.7221, 0.9385, 0.4287], ["O", 0.8697, 0.8681, 0.3575], ["O", 0.2755, 0.3284, 0.7768], ["La", 0.7197, 0.8111, 0.5123], ["La", 0.2868, 0.9912, 0.2831], ["O", 0.3547, 0.7505, 0.5899], ["O", 0.1583, 0.8603, 0.5571], ["La", 0.51, 0.8056, 0.2429], ["O", 0.5332, 0.3956, 0.6221], ["O", 0.2357, 0.8272, 0.8483], ["La", 0.3818, 0.1235, 0.8393], ["O", 0.6875, 0.3155, 0.7247], ["O", 0.6748, 0.6598, 0.4248], ["Al", 0.5954, 0.2911, 0.4557], ["O", 0.4335, 0.5768, 0.6977], ["O", 0.5328, 0.3579, 0.8179], ["O", 0.0493, 0.3592, 0.2386], ["O", 0.7724, 0.5795, 0.314], ["O", 0.9351, 0.6628, 0.2249], ["O", 0.4543, 0.0292, 0.6652], ["O", 0.0819, 0.7926, 0.3197], ["O", 0.2833, 0.7973, 0.7331], ["La", 0.573, 0.3531, 0.3272], ["La", 0.4452, 0.4738, 0.4489], ["La", 0.409, 0.9462, 0.5259], ["O", 0.6452, 0.5903, 0.2313], ["La", 0.1829, 0.4715, 0.7355], ["O", 0.9974, 0.1685, 0.5418], ["Al", 0.459, 0.3071, 0.5621], ["H", 0.0733, 0.3817, 0.202], ["H", 0.6104, 0.5748, 0.1958], ["H", 0.1183, 0.067, 0.2063], ["H", 0.2319, 0.795, 0.1929], ["H", 0.1999, 0.1633, 0.8959], ["H", 0.7534, 0.9836, 0.8614], ["H", 0.4189, 0.7072, 0.9335], ["H", 0.8236, 0.2881, 0.8646]]}, "structure_after_r2scan": {"lattice_angstrom": [[10.97, 0.0, 0.0], [-5.485, 9.5, 0.0], [0.0, 0.0, 25.41]], "sites_fractional": [["W", 0.2636, 0.6993, 0.0577], ["S", 0.9313, 0.3664, 0.9958], ["S", 0.9286, 0.3662, 0.1196], ["W", 0.4306, 0.0339, 0.0583], ["S", 0.0972, 0.6998, 0.9957], ["S", 0.0954, 0.6984, 0.1188], ["W", 0.2633, 0.1997, 0.058], ["S", 0.9298, 0.8663, 0.9965], ["S", 0.9311, 0.8667, 0.1206], ["W", 0.43, 0.5331, 0.0587], ["S", 0.0963, 0.1993, 0.9967], ["S", 0.0969, 0.1991, 0.1204], ["W", 0.5981, 0.8677, 0.0581], ["S", 0.2621, 0.5307, 0.9969], ["S", 0.2634, 0.5339, 0.1205], ["W", 0.5975, 0.367, 0.0581], ["S", 0.2638, 0.0337, 0.9963], ["S", 0.2634, 0.0327, 0.1199], ["W", 0.7651, 0.6998, 0.059], ["S", 0.4306, 0.3674, 0.9968], ["S", 0.4299, 0.3658, 0.12], ["W", 0.9299, 0.0329, 0.0584], ["S", 0.599, 0.6993, 0.9977], ["S", 0.5975, 0.7009, 0.1205], ["W", 0.7631, 0.1997, 0.0575], ["S", 0.4305, 0.8679, 0.9967], ["S", 0.431, 0.8667, 0.1196], ["W", 0.9295, 0.5327, 0.0576], ["S", 0.5962, 0.2001, 0.9959], ["S", 0.5976, 0.2003, 0.12], ["W", 0.0967, 0.8664, 0.0579], ["S", 0.7633, 0.5337, 0.996], ["S", 0.7647, 0.532, 0.1198], ["W", 0.0966, 0.3658, 0.0587], ["S", 0.7642, 0.033, 0.996], ["S", 0.764, 0.035, 0.1199], ["O", 0.7362, 0.4094, 0.418], ["La", 0.0403, 0.5627, 0.8648], ["O", 0.3398, 0.6179, 0.4124], ["La", 0.7875, 0.1838, 0.5162], ["O", 0.5196, 0.988, 0.284], ["La", 0.645, 0.2577, 0.6358], ["La", 0.216, 0.0446, 0.6283], ["O", 0.9266, 0.8426, 0.4724], ["O", 0.7353, 0.9263, 0.2395], ["O", 0.0005, 0.6868, 0.6638], ["La", 0.5621, 0.9963, 0.3782], ["O", 0.399, 0.4513, 0.3465], ["O", 0.0762, 0.6906, 0.4795], ["O", 0.8172, 0.3355, 0.8369], ["O", 0.1017, 0.0384, 0.2434], ["O", 0.1406, 0.4387, 0.5357], ["O", 0.494, 0.6574, 0.7992], ["La", 0.7499, 0.499, 0.7885], ["La", 0.431, 0.3582, 0.7127], ["O", 0.411, 0.6838, 0.9048], ["La", 0.8024, 0.1694, 0.2655], ["O", 0.2297, 0.9964, 0.4692], ["O", 0.2853, 0.0836, 0.7346], ["Al", 0.136, 0.2791, 0.5179], ["O", 0.4746, 0.024, 0.7805], ["O", 0.7368, 0.116, 0.6626], ["Al", 0.0789, 0.8515, 0.4975], ["La", 0.4099, 0.806, 0.8261], ["La", 0.8997, 0.6738, 0.3949], ["La", 0.5563, 0.8811, 0.6396], ["La", 0.0624, 0.5889, 0.2793], ["O", 0.7926, 0.3769, 0.2418], ["La", 0.8834, 0.8345, 0.269], ["La", 0.7308, 0.1443, 0.7582], ["La", 0.9739, 0.0809, 0.4103], ["Al", 0.3892, 0.6069, 0.3481], ["O", 0.2141, 0.5428, 0.8306], ["O", 0.7132, 0.2208, 0.3439], ["O", 0.992, 0.9965, 0.6634], ["O", 0.22, 0.2579, 0.6642], ["O", 0.9064, 0.6711, 0.8547], ["O", 0.6133, 0.9675, 0.5501], ["O", 0.0015, 0.5549, 0.7676], ["O", 0.5769, 0.1252, 0.4645], ["Al", 0.2906, 0.0804, 0.4086], ["La", 0.0702, 0.0917, 0.7513], ["Al", 0.5609, 0.6829, 0.7364], ["La", 0.1948, 0.2675, 0.2979], ["O", 0.6598, 0.9969, 0.8405], ["O", 0.2776, 0.2359, 0.8975], ["O", 0.3819, 0.2241, 0.2787], ["O", 0.6786, 0.7675, 0.6054], ["Al", 0.6847, 0.7869, 0.3863], ["O", 0.1236, 0.4669, 0.6476], ["O", 0.8497, 0.3479, 0.5838], ["O", 0.2577, 0.791, 0.2262], ["Al", 0.8361, 0.3417, 0.3876], ["O", 0.4428, 0.2532, 0.4123], ["O", 0.1721, 0.0955, 0.3659], ["La", 0.353, 0.5251, 0.5987], ["Al", 0.7773, 0.5263, 0.2397], ["La", 0.9784, 0.2179, 0.6364], ["La", 0.1219, 0.5145, 0.4471], ["O", 0.4265, 0.1342, 0.5702], ["O", 0.959, 0.1655, 0.3284], ["O", 0.8993, 0.2719, 0.4354], ["O", 0.9975, 0.8089, 0.7584], ["La", 0.8271, 0.7648, 0.6671], ["Al", 0.0424, 0.83, 0.8276], ["La", 0.0705, 0.5996, 0.5901], ["O", 0.292, 0.6109, 0.295], ["O", 0.6664, 0.8576, 0.7173], ["O", 0.3526, 0.9824, 0.3748], ["Al", 0.0677, 0.7101, 0.7285], ["O", 0.1671, 0.2988, 0.45], ["La", 0.3739, 0.464, 0.8545], ["O", 0.2899, 0.2973, 0.5471], ["O", 0.0982, 0.0093, 0.8354], ["O", 0.9865, 0.499, 0.3674], ["O", 0.5558, 0.7652, 0.3393], ["O", 0.4809, 0.6076, 0.5206], ["O", 0.6579, 0.5943, 0.7281], ["Al", 0.3618, 0.9744, 0.7257], ["O", 0.9713, 0.2352, 0.7339], ["O", 0.5649, 0.3759, 0.5063], ["O", 0.7069, 0.9247, 0.4298], ["O", 0.851, 0.8512, 0.3582], ["O", 0.2562, 0.3238, 0.7785], ["La", 0.6979, 0.7941, 0.5142], ["La", 0.2807, 0.9802, 0.2886], ["O", 0.3258, 0.7376, 0.5856], ["O", 0.1295, 0.8665, 0.5647], ["La", 0.4935, 0.7985, 0.246], ["O", 0.5097, 0.3842, 0.6209], ["O", 0.1947, 0.8169, 0.8464], ["La", 0.3513, 0.1261, 0.8318], ["O", 0.6651, 0.3121, 0.724], ["O", 0.6534, 0.6392, 0.4218], ["Al", 0.5858, 0.2876, 0.4537], ["O", 0.415, 0.5843, 0.6935], ["O", 0.5125, 0.3611, 0.8186], ["O", 0.0536, 0.3386, 0.2391], ["O", 0.7804, 0.5757, 0.3083], ["O", 0.9274, 0.675, 0.2168], ["O", 0.434, 0.02, 0.6631], ["O", 0.0684, 0.7816, 0.3188], ["O", 0.2539, 0.7895, 0.7314], ["La", 0.5648, 0.3697, 0.3273], ["La", 0.4236, 0.4587, 0.4497], ["La", 0.3867, 0.9325, 0.5254], ["O", 0.6155, 0.527, 0.2304], ["La", 0.1709, 0.4742, 0.738], ["O", 0.9734, 0.1398, 0.5389], ["Al", 0.4505, 0.3031, 0.5587], ["H", 0.0756, 0.3697, 0.2031], ["H", 0.5588, 0.4915, 0.1993], ["H", 0.1272, 0.0645, 0.2071], ["H", 0.2014, 0.7923, 0.1972], ["H", 0.1804, 0.1618, 0.8936], ["H", 0.7197, 0.9691, 0.8581], ["H", 0.4891, 0.7382, 0.9278], ["H", 0.7663, 0.2652, 0.8635]]}, "definitions": "The barrier for holes is the channel's valence edge less the insulator's, and that for electrons is the insulator's conduction edge less the channel's. By our own rule, the glass's valence edge passes over one filled level for every 20 anions, which in oxides usually puts it 0.2 to 0.7 eV under the highest, and with nitrogen can put it further. Its conduction edge passes over up to as many empty levels that are spread over fewer than ten atoms.", "run_times": ["r²SCAN and HSE06 on the channel in our DFT code, 2 runs (3 to 12 atoms): 22 to 28 s each on 16 vCPUs (AMD EPYC, Intel Xeon).", "melt, quench and vibrations of the glass with PET-MAD, 6 runs (100 atoms): 1,392 to 1,941 s each on 4 vCPUs (AMD EPYC).", "r²SCAN relaxation of the glass in our DFT code, 6 runs (100 atoms): 110 to 1,092 s each on 16 vCPUs (AMD EPYC, Intel Xeon).", "levels of the glass in our DFT code, once with HSE06 and twice with dielectric-dependent PBE0, 6 runs (100 atoms): 223 to 820 s each on 16 vCPUs (AMD EPYC, Intel Xeon).", "melt and quench of the film with PET-MAD, 16 runs (122 atoms): 1,803 to 2,709 s each on 4 vCPUs (AMD EPYC).", "relaxation of the sheet on the film with PET-MAD and D3, 16 runs (158 atoms): 371 to 807 s each on 4 vCPUs (AMD EPYC).", "r²SCAN+rVV10 relaxation of the stack in our DFT code, 16 runs (158 atoms): 86 to 162 s each on 16 vCPUs (AMD EPYC)."]}